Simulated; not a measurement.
{"formula": "Li4WO5", "space_group": "P-1", "property": "point defect", "of": {"defect": "Mg on Li's site", "site": ["Li", "1a", 0, 0, 0]}, "method": {"name": "HSE06 supercell at one k-point, with the atoms held where r²SCAN left them after a search in PBEsol, and corrected for its size", "program": "VASP 6.6.1, with our DFT code for the band gap and the permittivities, and pydefect 0.10.1 for the correction"}, "notes": ["Only the nearest neighbours are listed, so longer bonds may be left out.", "In such a compound of W, HSE06's gap may be too wide as well as too narrow, and the levels' depths err with it.", "The remaining notes are on the crystal's structure and ground state.", "In a wide-gap oxide of Ti, V, Nb, Ta, Mo or W, the gap in r²SCAN is typically 0 to 15% below the measured edge of absorption, by our tests."], "caution": "Some of these results are doubtful; see the notes after them.", "values": {"host_band_gap_eV": 5.06, "stable_charges": [1, 0], "further_charges_may_be_stable": true, "transition_levels": [{"charges": "+1/0", "above_valence_band_eV": 4.38, "below_conduction_band_eV": 0.68}]}, "structure": {"cell": {"a": 5.059, "b": 5.094, "c": 7.703, "alpha": 108.5, "beta": 101.8, "gamma": 101.29}, "sites": [["Li", "1a", 0, 0, 0], ["Li", "1f", 0.5, 0, 0.5], ["Li", "2i", 0.0703, 0.1929, 0.6977], ["Li", "2i", 0.1945, 0.3846, 0.3893], ["Li", "2i", 0.2788, 0.5965, 0.0982], ["W", "2i", 0.3917, 0.7795, 0.7821], ["O", "2i", 0.0737, 0.6094, 0.8451], ["O", "2i", 0.1663, 0.8118, 0.5722], ["O", "2i", 0.2779, 0.0107, 0.249], ["O", "2i", 0.3684, 0.1752, 0.9583], ["O", "2i", 0.4494, 0.4313, 0.664]], "relaxed_in": "r²SCAN", "starting_structure": "a calculated one from the Open Quantum Materials Database"}, "ground_state": {"method": "r²SCAN", "program": "our DFT code", "energy_above_hull_meV_per_atom": 0, "magnetic_order": "none"}, "notes_on_the_results": {"notes": ["Charges from +1 to −1 were calculated, in a supercell of 100 atoms whose images lie 10.1 Å apart. There, at one mean-value k-point, away from Γ, VASP relaxed twelve defect structures with PBEsol, and then, with r²SCAN, the best at each charge that the defect held. A relaxation stops, often at its first step in the second functional, once it is predicted to gain under 4 meV more in the first or 8 meV in the second, and that gain is counted. One that runs out of steps may have up to 50 meV left. The size correction (after Kumagai and Oba) uses a static permittivity of 15 to 23 by axis. Of three sites it is on the one that is lowest at a charge of +1, by 0.03 and 0.10 eV in PBEsol. Its other charges were started only there, and on another site its levels may differ. Of the five sites that Li has, only three were calculated.", "VASP then ran HSE06 on two of the defect's structures and on the perfect cell, with the atoms held. Those are the states that were stable in r²SCAN or might become so, and the hybrid hasn't tested any other charge. The valence-band top is the perfect cell's highest level, moved by r²SCAN's step from its k-point to the true top, and the gap of 5.1 eV is HSE06's by our DFT code. These values leave out spin–orbit coupling, which narrows the ground state's gap by 0.07 eV.", "As the Fermi level rises through the gap, the defect's charge goes from +1 to 0. (+1/0) lies 4.38 eV above the valence-band top and 0.68 eV below the conduction-band bottom. No negative state was found to be stable in the gap (but no starting structure put a second electron into the first one's distortion).", "Counting from the valence-band top, the study from r²SCAN's energies, in the same gap, has (+1/0) at 3.96 eV. That study's energy at a charge of 0 isn't plain r²SCAN's, whose self-interaction tends to spread a carrier. The trapped electron's energy is taken from its orbital, as calculated in the same structure without that carrier.", "At a charge of +1, it has 6 O at 2.03 to 2.07 Å, where Li had 6 O at 2.04 to 2.12 Å. At a charge of 0, with one unpaired electron and 79% of the atoms' spin on one W, it has 6 O at 2.03 to 2.09 Å, where Li had 6 O at 2.04 to 2.12 Å.", "With self-interaction taken out, the study in r²SCAN traps an electron 1.10 eV from the conduction-band bottom, at a charge of 0. Methods can differ by half an eV or more on such a carrier, even on one structure.", "At a charge of −1 the extra electrons spread widely from each of the search's usual starting structures that settled in PBEsol, whose conduction band lies too low. So four distorted starting structures were relaxed again at a k-point where that band lies 0.05 eV higher. None gave a settled structure with those electrons localised in the gap. A DX centre isn't ruled out.", "The remaining notes are on the crystal's structure and ground state.", "Learned potentials relaxed some other structures of this formula and put them higher, and DFT didn't calculate them, so one may still be lower."], "on_the_method": {"known_error": "Twenty donors' levels were 0.13 eV from measured ones on average, but the eight deeper than 0.1 eV were 0.3 off and the worst 1.2."}}, "run_times": {"this_property": ["Our DFT code, r²SCAN single point (20 atoms, 72 k-points): 14 s on 4 vCPUs (AMD EPYC).", "Our DFT code, HSE06 single point with band energies (20 atoms, 40 k-points, bands at 7 k-points): 95 s on 16 vCPUs (AMD EPYC).", "Our DFT code, r²SCAN single point with band energies (20 atoms, 120 k-points, bands at 4 k-points): 5 s on 16 vCPUs (AMD EPYC).", "Our DFT code, r²SCAN DFPT Γ-point phonons, permittivity and Born charges with their ground state (20 atoms, 72 k-points, further k-points of its own for the field's response): 46 s on 16 vCPUs (AMD EPYC).", "pydefect, finite-size charge corrections, 18 runs: 2 to 3 s each on 4 vCPUs, summing to 38 s.", "Its runs, timed or not, include those on the perfect crystal, and the semilocal search for the defect's structures."]}}